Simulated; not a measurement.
{"formula": "Cs2TeBr2F4", "space_group": "I4/mmm", "property": "band gap", "method": {"name": "HSE06, without phonons or spin–orbit coupling, but for the values that name the coupling", "program": "dft", "known_error": "In our tests on 150 semiconductors to which it gave 1 to 4 eV, HSE06 missed the measured gap by 0.3 eV on average, and was up to about 1 eV too narrow in ionic ones."}, "notes": ["The change that spin–orbit coupling makes to the gap is from HSE06 made self-consistent with it.", "In our tests on 16 gaps under 4 eV, HSE06 with the coupling was 0.2 eV narrower than measured on average, and it can be 1 eV narrower in an ionic crystal.", "Coordinates of k are in the reciprocal axes of the conventional cell."], "structure": {"cell": {"a": 7.559, "c": 9.588}, "sites": [["Cs", "4d", 0, 0.5, 0.25], ["Te", "2a", 0, 0, 0], ["Br", "4e", 0, 0, 0.2897], ["F", "8i", 0.2721, 0, 0]], "relaxed_in": "r²SCAN+rVV10", "starting_structure": "a calculated one, made by putting other elements into a structure from the Materials Project or the Crystallography Open Database and relaxing it with the learned potential PET-OMat"}, "values": {"band_gap_eV": 3.23, "gap_type": "direct", "valence_top_at": "zone-boundary point k = (0.5, 0.5, 0.5)", "conduction_bottom_at": "zone-boundary point k = (0.5, 0.5, 0.5)", "least_direct_gap_eV": 3.23, "band_gap_with_spin_orbit_eV": 3.15, "least_direct_gap_with_spin_orbit_eV": 3.15}, "ground_state": {"method": "r²SCAN+rVV10", "program": "dft", "energy_above_hull_meV_per_atom": 91, "band_gap_eV": 2.67, "band_gap_with_spin_orbit_eV": 2.59, "magnetic_order": "none"}, "run_times": {"this_property": ["HSE06 single point with band energies, 2 runs (9 atoms): 7 s (16 k-points, bands at 1 k-point) and 14 s (45 k-points, bands at 4 k-points) on 16 vCPUs (Intel Xeon).", "HSE06+SOC single point with band energies (9 atoms, 16 k-points, bands at 1 k-point): 32 s on 16 vCPUs (Intel Xeon).", "Together these used 14 vCPU-minutes."]}}